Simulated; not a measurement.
{"formula": "Hf2RhAl3", "space_group": "P6_3/mmc", "property": "orbital make-up of the electronic states", "method": {"name": "r²SCAN, with Löwdin's projections of the states", "program": "our DFT code", "known_error": "In our tests on 61 crystals, our DFT code and VASP agreed within 0.05 eV on a centre and 1 point on a share nine times in ten, but another choice of orbitals often changes a share by 10 to 60% of itself, and typically moves a centre by 0.1 eV, or by 0.3 for an early metal's d and 0.7 for a metal's p."}, "notes": ["Our DFT code projects the states on free atoms' orbitals, made orthogonal by Löwdin's method, and our own script averages over energy, so counts and shares are approximate.", "A shell's centre is the mean energy of the middle 80% of its filled states, over all its element's atoms, and its marks are the means around their 10% and 90% points. Its count includes its share of the bonds, so a formally empty shell has one too.", "Energies are from the Fermi level, and states are counted down to −12 eV, or −17 for Hf 5d and Al 3p. A shell may have gaps between its marks, so its centre is a mean and needn't be a level. Weight in a distant band can pull a mark far out, and the centre too.", "Densities of states are of both spins, and are converged to about 5%, except beside narrow peaks and in dips. Those at the Fermi level are averaged over about 0.1 eV, so beside a steep edge they take in its tail.", "The rest of the states lies in shells that aren't named, such as most elements' outer s, or in no orbital, as between the atoms. Most metals' empty p shells aren't projected on, so their neighbours' counts and shares take in part of that weight.", "These states are calculated without spin–orbit coupling, which would split Hf 5d.", "The remaining notes are on the crystal's structure and ground state.", "r²SCAN can give a metal moments that are too large, or that the real one lacks, and can choose the wrong order."], "caution": "The crystal's structure or ground state is in some doubt; see the notes after the results.", "structure": {"cell": {"a": 5.262, "c": 8.337}, "sites": [["Hf", "4f", "1/3", "2/3", 0.0622], ["Rh", "2a", 0, 0, 0], ["Al", "6h", 0.8321, 0.6642, 0.25]], "relaxed_in": "r²SCAN", "starting_structure": "a calculated one from the Alexandria database"}, "values": {"filled_shells": {"Hf 5d": {"electrons_per_atom": 3.0, "centre_eV": -1.97, "lower_mark_eV": -5.3, "upper_mark_eV": -0.2}, "Rh 4d": {"electrons_per_atom": 8.4, "centre_eV": -3.02, "lower_mark_eV": -4.7, "upper_mark_eV": -1.3}, "Al 3p": {"electrons_per_atom": 2.3, "centre_eV": -3.5, "lower_mark_eV": -7.3, "upper_mark_eV": -0.8}}, "states_at_the_fermi_level_per_eV_per_atom": 0.64, "mean_states_per_eV_per_atom_in_ranges_from_the_fermi_level": {"−1.5 to 0 eV": 0.64, "−0.3 to 0 eV": 0.72, "0 to 0.3 eV": 0.64, "0 to 1.5 eV": 0.48}, "shares_at_the_fermi_level_percent": {"Hf 5d": 60, "Rh 4d": 16, "Al 3p": 15, "the rest": 9}, "states_at_the_fermi_level_per_eV_per_atom_of_its_element": {"Hf 5d": 1.15, "Rh 4d": 0.61, "Al 3p": 0.19}}, "ground_state": {"method": "r²SCAN", "program": "our DFT code", "energy_above_hull_meV_per_atom": 0, "magnetic_order": "ferromagnetic"}, "notes_on_the_results": {"notes": ["Within 1.5 eV of the Fermi level the density of states, per eV and atom and averaged over about 0.1 eV, is highest (0.81) at −0.30 eV. It stays above half of that from −1.98 to +0.93 eV, which reaches beyond those 1.5 eV. Within 1.5 eV of the Fermi level it is lowest (0.31) at +1.25 eV.", "The remaining notes are on the crystal's structure and ground state.", "Learned potentials relaxed some other structures of this formula and put them higher, and DFT didn't calculate them, so one may still be lower."]}, "run_times": {"this_property": ["Our DFT code, r²SCAN single point with density of states (12 atoms, 320 k-points, 1,800-point k-mesh for the density of states, spin-polarised): 81 s on 16 vCPUs (Intel Xeon)."]}}